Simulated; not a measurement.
{"formula": "Pd2AgAu3", "space_group": "P4/mmm", "property": "orbital make-up of the electronic states", "method": {"name": "r²SCAN, with Löwdin's projections of the states", "program": "our DFT code", "known_error": "In our tests on 61 crystals, our DFT code and VASP agreed within 0.05 eV on a centre and 1 point on a share nine times in ten, but another choice of orbitals often changes a share by 10 to 60% of itself, and typically moves a centre by 0.1 eV, or by 0.3 for an early metal's d and 0.7 for a metal's p."}, "notes": ["Our DFT code projects the states on free atoms' orbitals, made orthogonal by Löwdin's method, and our own script averages over energy, so counts and shares are approximate.", "A shell's centre is the mean energy of the middle 80% of its filled states, over all its element's atoms, and its marks are the means around their 10% and 90% points. Its count includes its share of the bonds, so a formally empty shell has one too.", "Energies are from the Fermi level, and states are counted down to −12 eV. A shell may have gaps between its marks, so its centre is a mean and needn't be a level. Weight in a distant band can pull a mark far out, and the centre too.", "Densities of states are of both spins, and are converged to about 5%, except beside narrow peaks and in dips. Those at the Fermi level are averaged over about 0.1 eV, so beside a steep edge they take in its tail.", "The rest of the states lies in shells that aren't named, such as most elements' outer s, or in no orbital, as between the atoms. Most metals' empty p shells aren't projected on, so their neighbours' counts and shares take in part of that weight.", "These states are calculated without spin–orbit coupling, which would split Au 5d."], "values": {"filled_shells": {"Pd 4d": {"electrons_per_atom": 9.4, "centre_eV": -2.06, "lower_mark_eV": -4.8, "upper_mark_eV": -0.6}, "Ag 4d": {"electrons_per_atom": 9.9, "centre_eV": -4.59, "lower_mark_eV": -6.2, "upper_mark_eV": -3.0}, "Au 5d": {"electrons_per_atom": 9.7, "centre_eV": -4.12, "lower_mark_eV": -5.9, "upper_mark_eV": -1.8}}, "states_at_the_fermi_level_per_eV_per_atom": 0.4, "mean_states_per_eV_per_atom_in_ranges_from_the_fermi_level": {"−1.5 to 0 eV": 1.26, "−0.3 to 0 eV": 0.47, "0 to 0.3 eV": 0.33, "0 to 1.5 eV": 0.27}, "shares_at_the_fermi_level_percent": {"Pd 4d": 49, "Au 5d": 15, "Ag 4d": 1, "the rest": 34}, "states_at_the_fermi_level_per_eV_per_atom_of_its_element": {"Pd 4d": 0.58, "Ag 4d": 0.034, "Au 5d": 0.12}}, "structure": {"cell": {"a": 2.881, "c": 11.958}, "sites": [["Pd", "2g", 0, 0, 0.3363], ["Ag", "1a", 0, 0, 0], ["Au", "1d", 0.5, 0.5, 0.5], ["Au", "2h", 0.5, 0.5, 0.1731]], "relaxed_in": "r²SCAN", "starting_structure": "a calculated one from the Alexandria database"}, "ground_state": {"method": "r²SCAN", "program": "our DFT code", "energy_above_hull_meV_per_atom": 22, "magnetic_order": "none"}, "notes_on_the_results": {"notes": ["Within 1.5 eV of the Fermi level the density of states, per eV and atom and averaged over about 0.1 eV, is highest (2.00) at −1.15 eV. Within 1.5 eV of the Fermi level it is lowest (0.24) at the upper end of that range.", "The remaining notes are on the crystal's structure and ground state.", "The crystal lies 22 meV per atom above another structure of this formula, one from Alexandria in space group Fddd."]}, "run_times": {"this_property": ["Our DFT code, r²SCAN single point with density of states (6 atoms, 432 k-points, 3,174-point k-mesh for the density of states): 53 s on 4 vCPUs (Intel Xeon)."]}}